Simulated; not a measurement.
{"formula": "Cs2Tl2ZnF6", "space_group": "C2/m", "property": "relaxed structure and formation energy", "method": {"name": "r²SCAN", "program": "our DFT code", "known_error": "On oxides and halides in our tests, it missed measured formation enthalpies by 0.07 eV per atom and volumes by 1% on average. Its competing phases and elements may have used any of our builds. Put on one zero, their energies agreed within 0.13 meV per atom in nine of ten, but about one magnetic run in fifty ended in another state."}, "notes": ["A learned potential took the relaxation's first steps, and DFT finished it. No distortion of lower symmetry was looked for, except any that an order of spins or orbitals brings, so the crystal may be unstable against one.", "The values with spin–orbit coupling rest on a further run, with no atom moved. All the others leave it out. In our tests on six compounds, our DFT code and VASP differed by 0.01 eV per atom on average in the coupling's effect on the formation energy.", "The hull is built from a list of measured and predicted phases of these elements, in the same method. Most of those were relaxed by a learned potential and then loosely by DFT, which in a few left the potential's cell as it was.", "Without spin–orbit coupling, which lowers free atoms of Tl, Pb, Bi and Po, the cohesive energy is too high.", "A label such as F1 counts that element's sites, in the structure's order.", "The formation energy is relative to bcc Cs, hcp Tl, hcp Zn and F₂ molecules.", "Our list of phases has no other structure of this formula, so none was compared.", "Without spin–orbit coupling, the gap in r²SCAN of a halide of Tl or Pb is typically about 10% too narrow.", "With spin–orbit coupling a gap in r²SCAN is usually too narrow, so it needn't be nearer the real one than the gap without."], "values": {"formation_energy_eV_per_atom": -2.413, "energy_above_hull_meV_per_atom": 78, "cohesive_energy_eV_per_atom": 3.53, "band_gap_eV": 3.95, "gap_is_direct": false, "least_direct_gap_eV": 4.06, "density_g_per_cm3": 5.52, "volume_Å3_per_atom": 23.34, "magnetic_order": "none", "formation_energy_with_spin_orbit_eV_per_atom": -2.383, "band_gap_with_spin_orbit_eV": 3.81, "least_direct_gap_with_spin_orbit_eV": 3.89, "dimensions_of_bonding": 3, "is_polar": false, "nearest_neighbours_Å": {"Zn–F": 2.01, "Tl–F": 2.49, "Cs–F": 2.88}, "neighbours": {"Cs": "6 F (2 at 2.88, 2 at 3.01 and 2 at 3.16 Å)", "Tl": "4 F (2 at 2.49 and 2 at 2.61 Å) [TlF₄, all to one side, with angles of 69, 84, 97 and 162°]", "Zn": "6 F (4 at 2.01 and 2 at 2.19 Å) [ZnF₆ octahedron]", "F1": "1 Zn at 2.19 Å, 2 Tl at 2.49 Å and 2 Cs at 3.16 Å", "F2": "1 Zn at 2.01 Å, 1 Tl at 2.61 Å and 2 Cs at 2.88 and 3.01 Å"}, "shortest_distances_of_other_pairs_Å": {"Tl–Zn": 3.61, "Tl–Tl": 3.7, "Cs–Cs": 3.8, "Cs–Tl": 3.83}, "lowest_mixture_of_other_formulas": [{"formula": "Cs2ZnF4", "space_group": "I4/mmm", "share_of_atoms": 0.636, "formation_energy_eV_per_atom": -2.839, "structure_is_by_analogy": true}, {"formula": "TlF", "space_group": "Pbcm", "share_of_atoms": 0.364, "formation_energy_eV_per_atom": -1.882, "structure_is_from": "the Materials Project"}], "energy_above_that_mixture_meV_per_atom": 78}, "structure": {"cell": {"a": 7.123, "b": 12.011, "c": 6.195, "beta": 104.31}, "sites": [["Cs", "4g", 0, 0.3419, 0], ["Tl", "4h", 0, 0.1541, 0.5], ["Zn", "2a", 0, 0, 0], ["F", "4i", 0.1641, 0, 0.7444], ["F", "8j", 0.1663, 0.1202, 0.1754]], "relaxed_in": "r²SCAN", "before_relaxation": {"source": "a calculated one from the Alexandria database", "space_group": "C2/m", "cell": {"a": 7.208, "b": 12.164, "c": 6.379, "beta": 103.38}, "sites": [["Cs", "4g", 0, 0.3417, 0], ["Tl", "4h", 0, 0.1516, 0.5], ["Zn", "2a", 0, 0, 0], ["F", "4i", 0.1706, 0, 0.7467], ["F", "8j", 0.1644, 0.1214, 0.1733]]}}, "notes_on_the_results": {"notes": ["Through its 4 F, Tl shares edges with 1 Tl and 2 Zn. Through its 6 F, Zn shares edges with 4 Tl. That count leaves out Cs.", "No moments survive from a start with parallel spins.", "The band gap is indirect, from the zone-boundary point k = (0, 1, 0.5) to a point near k = (0.3, 1, 0.08). The least direct gap lies at the zone-boundary point k = (0, 1, 0.5). Here k is in the reciprocal axes of the conventional cell."]}, "run_times": {"relaxation_and_ground_state": ["The learned potential PET-MAD, first guess at the structure, which DFT may not use (11 atoms): 16 s on 4 vCPUs (AMD EPYC).", "Our DFT code, r²SCAN single point, 3 runs (11 atoms): from 5 s (24 k-points) to 11 s (135 k-points) on 4 vCPUs (AMD EPYC), summing to 23 s.", "Our DFT code, r²SCAN relaxation (11 atoms, 36 k-points, 4 steps): 7 s on 4 vCPUs (AMD EPYC).", "Our DFT code, r²SCAN single point with band energies (11 atoms, 36 k-points, bands at 99 k-points): 8 s on 16 vCPUs (Intel Xeon).", "Our DFT code, r²SCAN single point with band energies, 2 runs (11 atoms, 36 k-points): 5 s (bands at 10 k-points) and 7 s (bands at 36 k-points) on 4 vCPUs (AMD EPYC).", "Our DFT code, r²SCAN+SOC single point with band energies, 2 runs (11 atoms, 24 k-points): 4 s (bands at 12 k-points) and 6 s (with a search for the band edges over many further k-points) on 16 vCPUs (AMD EPYC).", "Together these used 8.7 vCPU-minutes."]}}